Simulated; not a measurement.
{"formula": "BaRuO5", "space_group": "R-3c", "property": "electric field gradients and quadrupole couplings", "method": {"name": "r²SCAN", "program": "dft", "known_error": "In our tests on 74 crystals, 83 quadrupole couplings of various elements lay typically 10% from the measured ones, and within 25% four times in five, though small ones can be far off."}, "notes": ["The gradients are for atoms at rest. Vzz is the tensor's principal value of largest size. A coupling is the size of eQVzz/h, for the isotope's tabulated quadrupole moment Q (Stone, IAEA, INDC(NDS)-0833, 2021). A site's number counts its element's sites in the structure's order.", "The remaining notes are on the crystal's structure and ground state.", "The gap in r²SCAN is typically 20 to 30% too narrow, by our tests."], "values": {"sites": {"Ba1": {"Vzz_1e21_V_per_m2": -7.98, "asymmetry": 0.0, "isotope": "137Ba", "quadrupole_coupling_size_MHz": 45.5, "highest_NQR_line_MHz": 22.8}, "Ba2": {"Vzz_1e21_V_per_m2": -13.4, "asymmetry": 0.0, "isotope": "137Ba", "quadrupole_coupling_size_MHz": 76.4, "highest_NQR_line_MHz": 38.2}, "Ru": {"Vzz_1e21_V_per_m2": -18.9, "asymmetry": 0.01, "isotope": "101Ru", "quadrupole_coupling_size_MHz": 211, "highest_NQR_line_MHz": 63.2}, "O1": {"Vzz_1e21_V_per_m2": 10.0, "asymmetry": 0.5, "Vzz_axis": "at right angles to c (towards a neighbouring Ru)", "isotope": "17O", "quadrupole_coupling_size_MHz": 6.22, "highest_NQR_line_MHz": 1.78}, "O2": {"Vzz_1e21_V_per_m2": 9.88, "asymmetry": 0.32, "Vzz_axis": "towards a neighbouring Ru", "isotope": "17O", "quadrupole_coupling_size_MHz": 6.11, "highest_NQR_line_MHz": 1.8}, "O3": {"Vzz_1e21_V_per_m2": -2.0, "asymmetry": 0.3, "Vzz_axis": "at right angles to c (towards a neighbouring Ru)", "isotope": "17O", "quadrupole_coupling_size_MHz": 1.24, "highest_NQR_line_MHz": 0.364}}}, "structure": {"cell": {"a": 9.617, "c": 26.03}, "sites": [["Ba", "6b", 0, 0, 0], ["Ba", "12c", 0, 0, 0.1633], ["Ru", "18e", 0.355, 0, 0.25], ["O", "18e", 0.1723, 0, 0.25], ["O", "36f", 0.0036, 0.4444, 0.3092], ["O", "36f", 0.0843, 0.2016, 0.9173]], "relaxed_in": "r²SCAN", "starting_structure": "a calculated one from the Materials Project"}, "ground_state": {"method": "r²SCAN", "program": "dft", "energy_above_hull_meV_per_atom": 126, "magnetic_order": "none"}, "notes_on_the_results": {"notes": ["By Löwdin's projections, O1's p orbital along the axis of Vzz holds 1.39 electrons, and the two across it 1.65 each on average; O2's p orbital along the axis of Vzz holds 1.39 electrons, and the two across it 1.64 each on average; O3's p orbital along the axis of Vzz holds 1.60 electrons, and the two across it 1.54 each on average. These counts move charge from anions to cations, so they compare only between sites with like neighbours, and to about 0.03 electron. In our tests such counts followed large changes of a gradient, but not always those of about 10%."]}, "run_times": {"this_property": ["r²SCAN single point with electric field gradients (42 atoms, 4×4×4 k-mesh): 20 s on 16 vCPUs (AMD EPYC).", "r²SCAN single point (42 atoms, 4×4×4 k-mesh): 23 s on 16 vCPUs (AMD EPYC).", "Together these used 11 vCPU-minutes."]}}